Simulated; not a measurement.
{"formula": "NiPd4Zn", "space_group": "P4/mmm", "property": "orbital make-up of the electronic states", "method": {"name": "r²SCAN, with Löwdin's projections of the states", "program": "our DFT code", "known_error": "In our tests on 61 crystals, our DFT code and VASP agreed within 0.05 eV on a centre and 1 point on a share nine times in ten, but another choice of orbitals often changes a share by 10 to 60% of itself, and typically moves a centre by 0.1 eV, or by 0.3 for an early metal's d and 0.7 for a metal's p."}, "notes": ["Our DFT code projects the states on free atoms' orbitals, made orthogonal by Löwdin's method, and our own script averages over energy, so counts and shares are approximate.", "A shell's centre is the mean energy of the middle 80% of its filled states, over all its element's atoms, and its marks are the means around their 10% and 90% points. Its count includes its share of the bonds, so a formally empty shell has one too.", "In our tests against measurement (in arXiv:1505.05245 and arXiv:2007.11150), r²SCAN put the d states of Zn and Cd 1.6 to 3.2 eV too high.", "Energies are from the Fermi level, and states are counted down to −12 eV, or −17 for Zn 3d. A shell may have gaps between its marks, so its centre is a mean and needn't be a level. Weight in a distant band can pull a mark far out, and the centre too.", "Densities of states are of both spins, and are converged to about 5%, except beside narrow peaks and in dips. Those at the Fermi level are averaged over about 0.1 eV, so beside a steep edge they take in its tail.", "The rest of the states lies in shells that aren't named, such as most elements' outer s, or in no orbital, as between the atoms. Most metals' empty p shells aren't projected on, so their neighbours' counts and shares take in part of that weight.", "The remaining notes are on the crystal's structure and ground state.", "r²SCAN can give a metal moments that are too large, or that the real one lacks, and can choose the wrong order."], "caution": "The crystal's structure or ground state is in some doubt; see the notes after the results.", "values": {"filled_shells": {"Ni 3d": {"electrons_per_atom": 8.7, "centre_eV": -2.17, "lower_mark_eV": -4.3, "upper_mark_eV": -0.6}, "Pd 4d": {"electrons_per_atom": 9.4, "centre_eV": -2.74, "lower_mark_eV": -4.7, "upper_mark_eV": -0.9}, "Zn 3d": {"electrons_per_atom": 10.0, "centre_eV": -7.2, "lower_mark_eV": -7.6, "upper_mark_eV": -6.3}}, "states_at_the_fermi_level_per_eV_per_atom": 0.56, "mean_states_per_eV_per_atom_in_ranges_from_the_fermi_level": {"−1.5 to 0 eV": 1.49, "−0.3 to 0 eV": 0.56, "0 to 0.3 eV": 0.65, "0 to 1.5 eV": 0.41}, "shares_at_the_fermi_level_percent": {"Pd 4d": 46, "Ni 3d": 32, "the rest": 22}, "states_at_the_fermi_level_per_eV_per_atom_of_its_element": {"Ni 3d": 1.07, "Pd 4d": 0.39, "Zn 3d": 0.007}}, "structure": {"cell": {"a": 2.825, "c": 10.477}, "sites": [["Ni", "1a", 0, 0, 0], ["Pd", "2g", 0, 0, 0.342], ["Pd", "2h", 0.5, 0.5, 0.1536], ["Zn", "1d", 0.5, 0.5, 0.5]], "relaxed_in": "r²SCAN", "starting_structure": "a calculated one from the Alexandria database"}, "ground_state": {"method": "r²SCAN", "program": "our DFT code", "energy_above_hull_meV_per_atom": 16, "magnetic_order": "antiferromagnetic", "kind_of_order_is_decided_in_this_method": false}, "notes_on_the_results": {"notes": ["Within 1.5 eV of the Fermi level the density of states, per eV and atom and averaged over about 0.1 eV, is highest (2.18) at −1.20 eV. Within 1.5 eV of the Fermi level it is lowest (0.24) at the upper end of that range.", "The remaining notes are on the crystal's structure and ground state.", "The magnetic order is undecided, since the lowest states are too close to rank with confidence."]}, "run_times": {"this_property": ["Our DFT code, r²SCAN single point with density of states (12 atoms, 507 k-points, 2,116-point k-mesh for the density of states, spin-polarised): 33 s on 16 vCPUs (AMD EPYC)."]}}